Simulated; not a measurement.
{"formula": "Li3AuS2", "space_group": "Ibam", "property": "electric field gradients and quadrupole couplings", "method": {"name": "r²SCAN", "program": "dft", "known_error": "These runs use's own PAW data, which differ from the ground state's."}, "notes": ["The gradients are for atoms at rest. Vzz is the tensor's principal value of largest size. A coupling is the size of eQVzz/h, for the isotope's tabulated quadrupole moment Q (Stone, IAEA, INDC(NDS)-0833, 2021). A site's number counts its element's sites in the structure's order.", "Spin–orbit coupling is left out, which can move the gradients at and beside Au. In our tests it moved some heavy elements' by next to nothing, and Bi's in Bi₂Se₃ by over half.", "The remaining notes are on the crystal's structure and ground state.", "The gap in r²SCAN is typically 20 to 30% too narrow, by our tests.", "With spin–orbit coupling a gap in r²SCAN is usually too narrow, so it needn't be nearer the real one than the gap without."], "caution": "The crystal's structure or ground state is in some doubt; see the notes after the results.", "values": {"sites": {"Li1": {"Vzz_1e21_V_per_m2": 0.069, "asymmetry": 0.14, "isotope": "7Li", "quadrupole_coupling_size_MHz": 0.067, "highest_NQR_line_MHz": 0.033}, "Li2": {"Vzz_1e21_V_per_m2": -0.056, "asymmetry": 0.11, "isotope": "7Li", "quadrupole_coupling_size_MHz": 0.054, "highest_NQR_line_MHz": 0.027}, "Au": {"Vzz_1e21_V_per_m2": -50.1, "asymmetry": 0.38, "Vzz_axis": "towards a neighbouring S", "isotope": "197Au", "quadrupole_coupling_size_MHz": 662, "highest_NQR_line_MHz": 339}, "S": {"Vzz_1e21_V_per_m2": 9.8, "asymmetry": 0.04, "isotope": "33S", "quadrupole_coupling_size_MHz": 16.4, "highest_NQR_line_MHz": 8.23}}}, "structure": {"cell": {"a": 5.786, "b": 11.268, "c": 6.295}, "sites": [["Li", "4a", 0, 0, 0.25], ["Li", "8g", 0, 0.2723, 0.25], ["Au", "4d", 0.5, 0, 0], ["S", "8j", 0.2069, 0.1411, 0]], "relaxed_in": "r²SCAN", "starting_structure": "a measured one from the Crystallography Open Database"}, "ground_state": {"method": "r²SCAN", "program": "dft", "energy_above_hull_meV_per_atom": 0, "magnetic_order": "none"}, "notes_on_the_results": {"notes": ["By Löwdin's projections in the DFT code, Au's d orbitals hold 9.71 electrons, and dxy + dx²−y² − (dxz + dyz)/2 − dz² is +0.23, with z along the axis of Vzz. These counts move charge from anions to cations, so they compare only between sites with like neighbours, and to about 0.03 electron. A positive imbalance makes Vzz more positive, but uneven p orbitals, which aren't counted, often outweigh it.", "The gradient at Au is less sure than the known error says. Those of linear gold(I) were 11 to 38% too small, and those of square-planar gold(III) up to 1.9 mm/s off, most of all where the measured one is near zero.", "The remaining notes are on the crystal's structure and ground state.", "Learned potentials relaxed some other structures of this formula and put them higher, and DFT didn't calculate them, so one may still be lower."]}, "run_times": {"this_property": ["r²SCAN single point with electric field gradients (12 atoms, 200 k-points): 28 s on 4 vCPUs (Intel Xeon).", "r²SCAN single point (12 atoms, 200 k-points): 12 s on 4 vCPUs (AMD EPYC).", "Together these used 2.7 vCPU-minutes."]}}